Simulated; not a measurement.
{"formula": "SrYF5", "space_group": "P4/mmm", "property": "Bader charges", "method": {"name": "r²SCAN, with Bader's analysis of the density", "program": "our DFT code", "known_error": "In our tests on over 100 crystals, our DFT code's and VASP's mean charges of an element differed by 0.01 e in the median, and by about 0.3 e at most, in perchlorates, where our DFT code's match a calculation with all the electrons."}, "notes": ["A Bader charge is not an oxidation state: in a salt it's usually smaller, and in an alloy it also counts how the atoms share the space.", "Our own script averages the atoms' charges, and gives any maximum of the density on a bond between two like atoms of a non-metal or metalloid to those atoms.", "The remaining notes are on the crystal's structure and ground state.", "The gap of a halide in r²SCAN is typically 25 to 35% too narrow, by our tests."], "caution": "The crystal's structure or ground state is in some doubt; see the notes after the results.", "structure": {"cell": {"a": 3.796, "c": 6.307}, "sites": [["Sr", "1a", 0, 0, 0], ["Y", "1d", 0.5, 0.5, 0.5], ["F", "1c", 0.5, 0.5, 0], ["F", "4i", 0, 0.5, 0.3025]], "relaxed_in": "r²SCAN", "starting_structure": "a calculated one from the Alexandria database"}, "values": {"mean_charges_e": {"Sr": 1.75, "Y": 2.42, "F": -0.83}, "mean_basin_volumes_Å3": {"Sr": 15.9, "Y": 11.6, "F": 12.7}}, "ground_state": {"method": "r²SCAN", "program": "our DFT code", "energy_above_hull_meV_per_atom": 59, "magnetic_order": "none"}, "notes_on_the_results": {"notes": ["The remaining notes are on the crystal's structure and ground state.", "Another structure of this formula, one built by analogy with a form of BaYF₅, in space group C2/c, lies 43 meV per atom below the crystal."]}, "run_times": {"this_property": ["Our DFT code, r²SCAN single point with Bader charges (7 atoms, 392 k-points): 4 s on 4 vCPUs (AMD EPYC)."]}}